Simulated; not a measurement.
{"material": "amorphous SiO₂/largely crystalline HfO₂ with an oxide layer of 50% Sm and 50% Sr", "family": "dipole layers between amorphous silica and largely crystalline hafnia", "design": {"dopant": "Sm", "codopant": "Sr", "share": 50}, "added_cations_1e14_per_cm2": {"Sm": 3.63, "Sr": 3.63}, "method": "Learned potentials made this structure. NEP89 quenched the two films, and PET-MAD relaxed them, and then, with every mass set to 25 u, melted the middle of the stack at 5000 K, held it at 3200 K for 4.5 ps, cooled it to 1400 K in 9 ps and then to 100 K, and relaxed it. r²SCAN in our DFT code at 500 eV (PAW, Γ point, dipole correction) then relaxed it for up to 12 steps, towards 0.12 eV/Å. Atoms tagged 0 stayed where the potentials put them, and those tagged 2 moved as one body. The undoped stacks' and crystalline oxides' values were calculated beforehand in our DFT code, with the same PAW files. A threshold shift is the vacuum step of a blank, which is the same stack with a layer of HfO₂, less this stack's. The learned potential is poor for open 4f shells, so it melted Y in place of Sm, and only the DFT relaxation tells the two apart. There Sm is trivalent, with its 4f electrons held in the core, so their levels are left out of the gap.", "check_against_measurements": "This method missed its check: for six elements, differences between mean shifts were 0.32 V off, where 0.25 was allowed and predicting no change gives 0.44. That supports a large change's direction, and not its size. The other quantities are unchecked. No measured shift was compared for Sm. Measured with Sr alone, in other stacks: the most negative of five caps of unknown dose (Kirsch et al., Applied Physics Letters, 2008), whose shifts were 0.25 to 0.6 V in size (Sivasubramani et al., VLSI Symposium 2007).", "limits": "There is no silicon channel, gate metal or fixed charge, and the layer was put at the interface by hand. The potentials have no explicit long-range electrostatics. PET-MAD's energies favour large dipoles more than r²SCAN's do, so it probably exaggerates differences between layers. The slab's free faces can set its gap. The melt's height is fixed by an assumed volume for each oxide, which the added thickness mostly repeats.", "note": "This is one small glass. Its step scatters from glass to glass by 0.6 to 1.2 V, depending on the layer, so only the mean of many is a prediction. A state's shares are as our DFT code divides it among the atoms, and another division would give other shares.", "caution": "Some of these results are doubtful; see the notes after them.", "zero_of_the_shifts": "The blank only adds HfO₂ to HfO₂, which should shift nothing, yet its vacuum step lies 0.26 ± 0.05 V from that of the stack with no layer, for an unknown cause. So the zero of these shifts is unsure by about that much, and those from the blank were mostly more negative than the measured ones.", "threshold_shift_of_all_cells_V": {"mean": -0.923, "standard_error": 0.067, "cells": 128, "mean_from_the_stack_with_no_layer": -0.659}, "r2SCAN": {"vacuum_step_hafnia_less_silica_eV": 0.236, "slab_gap_eV": 3.066, "highest_filled_state_shares": {"O": 0.93, "Si": 0.0, "Hf": 0.05, "Sr": 0.02, "Sm": 0.0}, "lowest_empty_state_shares": {"O": 0.52, "Si": 0.07, "Hf": 0.01, "Sr": 0.11, "Sm": 0.29}, "threshold_shift_V": -1.252, "largest_force_left_eV_per_angstrom": 0.355, "dopants": {"Sm": {"effective_coordination_number": 5.08, "oxygen_bond_angstrom": 2.262, "share_of_its_oxygens_on_Si": 0.38, "share_of_its_oxygens_on_Hf": 0.67}, "Sr": {"effective_coordination_number": 5.69, "oxygen_bond_angstrom": 2.518, "share_of_its_oxygens_on_Si": 0.68, "share_of_its_oxygens_on_Hf": 0.55}}, "Si_O_Si_bridges": 40, "oxygens_on_one_Si": 16, "O_O_bonds": 0}, "structure_from_the_learned_potentials": {"cell_angstrom": [10.5, 10.5, 29.0], "elements": "O Si O O O Si Si Si Si O O Si O O O O Si O O O O O O Si O Si O O O O O Si O O O O Si O O Si O O Si O Si Si O O O Si Si Si Si O Si Si O Si O O O Si Si O O O O O O O O O O Hf O O O Hf Hf Hf O O O Hf O O O O Hf Hf Hf Hf O Hf Hf O O O O O Hf Hf O O O Hf Hf Hf O O O O O O O Hf O O O O O O O Hf O O Hf Hf Hf O O Hf O O O O Hf O O O O O O Hf Sr O O Sr Sr O Sm Sm O Sm O O Sr O O O O Sm", "tags": "100111011111110000011000110101110111101010111000010100011101000001110001222211122121211111112122112221212221222211121112211212122111221122112212111111111111111111", "positions_angstrom": [[7.182, 3.017, 10.341], [4.524, 10.298, 5.709], [1.972, 4.996, 6.255], [3.263, 10.269, 9.842], [3.546, 0.838, 15.885], [9.347, 2.628, 12.304], [3.104, 3.962, 6.825], [8.874, 6.964, 14.398], [3.576, 7.255, 12.397], [1.076, 8.913, 9.774], [8.453, 7.297, 12.775], [2.105, 9.615, 10.795], [4.67, 3.787, 10.467], [5.541, 1.304, 11.222], [4.598, 0.019, 7.347], [3.506, 0.895, 5.046], [0.924, 6.164, 6.72], [7.426, 4.479, 6.102], [9.435, 8.549, 8.419], [1.423, 0.323, 14.373], [1.81, 9.484, 16.558], [1.912, 10.171, 6.65], [0.801, 6.593, 8.289], [9.848, 1.529, 6.053], [2.554, 8.421, 11.823], [8.466, 6.868, 11.212], [3.828, 8.836, 5.485], [7.986, 5.394, 10.807], [4.62, 3.964, 6.158], [8.733, 3.823, 13.202], [5.126, 6.284, 9.528], [0.096, 7.758, 9.216], [3.237, 8.404, 8.003], [3.66, 7.478, 13.984], [5.863, 3.509, 12.756], [4.288, 9.732, 17.902], [5.813, 2.874, 11.234], [7.57, 10.186, 7.302], [2.858, 2.219, 13.109], [2.565, 8.672, 6.529], [1.487, 0.268, 11.748], [9.697, 3.078, 6.46], [1.971, 0.503, 15.956], [5.067, 7.709, 11.765], [5.695, 7.602, 10.261], [2.15, 1.126, 5.929], [9.974, 0.565, 7.366], [9.91, 5.659, 6.336], [6.497, 2.114, 6.689], [4.746, 4.723, 9.147], [7.138, 0.727, 6.119], [1.58, 1.296, 13.025], [8.919, 4.444, 6.808], [8.658, 4.427, 8.426], [4.135, 9.626, 8.632], [8.411, 4.03, 10.004], [5.425, 8.966, 9.402], [4.842, 0.14, 16.57], [6.092, 4.233, 8.304], [8.462, 1.277, 12.381], [2.488, 2.455, 6.825], [8.942, 10.105, 8.184], [6.124, 3.7, 6.761], [1.508, 7.546, 6.046], [8.492, 1.073, 5.274], [7.299, 7.862, 10.563], [8.671, 0.232, 9.611], [9.908, 7.108, 10.54], [3.309, 4.565, 8.29], [6.03, 0.002, 5.173], [0.724, 1.404, 5.196], [9.63, 3.276, 10.79], [3.616, 2.716, 22.136], [5.366, 3.833, 22.418], [0.119, 5.243, 21.936], [5.359, 5.204, 23.886], [5.158, 4.472, 15.23], [5.489, 7.882, 18.272], [7.127, 5.387, 19.775], [7.119, 1.25, 23.527], [7.116, 10.493, 21.945], [8.508, 0.886, 18.178], [1.865, 10.454, 23.899], [7.227, 0.087, 19.756], [7.113, 7.967, 22.128], [5.376, 9.233, 20.262], [1.97, 9.604, 20.057], [5.286, 6.605, 19.858], [0.136, 5.532, 19.733], [1.682, 8.214, 18.435], [9.004, 2.731, 18.845], [3.906, 0.096, 19.839], [3.604, 5.244, 21.936], [1.791, 2.944, 18.319], [8.869, 3.832, 22.42], [8.862, 5.206, 23.887], [0.485, 1.846, 19.266], [3.555, 4.348, 17.983], [8.871, 10.454, 23.897], [5.366, 10.455, 23.9], [5.363, 9.085, 22.427], [3.524, 5.597, 19.831], [3.613, 10.492, 21.944], [10.497, 9.37, 18.354], [0.118, 2.717, 22.138], [3.609, 6.495, 23.521], [1.866, 3.834, 22.424], [10.318, 0.102, 19.884], [0.118, 10.494, 21.939], [0.112, 7.968, 22.131], [5.37, 2.397, 23.947], [1.858, 7.647, 23.951], [9.0, 4.112, 20.343], [5.25, 4.17, 20.282], [8.734, 1.427, 20.453], [3.617, 1.247, 23.527], [3.338, 6.964, 18.078], [5.163, 7.105, 16.43], [8.092, 2.892, 15.664], [1.869, 2.396, 23.954], [5.364, 7.644, 23.949], [0.007, 4.093, 18.082], [0.332, 6.81, 18.01], [7.111, 6.497, 23.516], [1.899, 4.134, 20.118], [7.109, 5.243, 21.932], [3.885, 5.587, 16.363], [8.864, 9.085, 22.423], [0.118, 1.246, 23.528], [8.598, 8.318, 15.243], [1.807, 6.77, 20.092], [7.116, 3.994, 14.461], [7.12, 2.718, 22.133], [8.859, 7.647, 23.948], [2.45, 5.001, 15.169], [3.259, 1.716, 18.835], [1.862, 9.085, 22.424], [3.612, 7.968, 22.137], [5.696, 9.822, 15.503], [5.585, 1.273, 19.939], [1.863, 5.205, 23.898], [8.867, 2.397, 23.954], [8.912, 6.537, 19.905], [0.112, 6.499, 23.521], [6.028, 7.838, 14.43], [1.286, 1.866, 16.568], [7.077, 6.573, 18.136], [1.397, 8.2, 14.488], [0.012, 4.054, 15.241], [3.236, 5.75, 12.047], [8.825, 7.914, 18.198], [3.685, 4.133, 13.437], [8.767, 9.266, 20.303], [7.277, 0.117, 11.075], [0.298, 2.316, 13.021], [5.81, 1.319, 17.075], [7.862, 0.401, 15.952], [7.276, 3.778, 18.501], [7.721, 5.863, 14.798], [10.35, 6.389, 14.486], [7.021, 9.234, 18.17], [5.269, 2.85, 18.483]]}, "structure_after_r2SCAN": {"cell_angstrom": [10.5, 10.5, 29.0], "elements": "O Si O O O Si Si Si Si O O Si O O O O Si O O O O O O Si O Si O O O O O Si O O O O Si O O Si O O Si O Si Si O O O Si Si Si Si O Si Si O Si O O O Si Si O O O O O O O O O O Hf O O O Hf Hf Hf O O O Hf O O O O Hf Hf Hf Hf O Hf Hf O O O O O Hf Hf O O O Hf Hf Hf O O O O O O O Hf O O O O O O O Hf O O Hf Hf Hf O O Hf O O O O Hf O O O O O O Hf Sr O O Sr Sr O Sm Sm O Sm O O Sr O O O O Sm", "tags": "100111011111110000011000110101110111101010111000010100011101000001110001222211122121211111112122112221212221222211121112211212122111221122112212111111111111111111", "positions_angstrom": [[7.208, 2.968, 10.269], [4.524, 10.298, 5.709], [1.972, 4.996, 6.255], [3.274, 10.3, 9.81], [3.891, 1.325, 15.013], [9.355, 2.633, 12.235], [3.104, 3.962, 6.825], [9.055, 7.057, 14.072], [3.553, 7.342, 12.288], [1.117, 8.864, 9.707], [8.357, 7.475, 12.564], [2.071, 9.666, 10.706], [4.733, 3.796, 10.507], [5.602, 1.273, 11.2], [4.598, 0.019, 7.347], [3.506, 0.895, 5.046], [0.924, 6.164, 6.72], [7.426, 4.479, 6.102], [9.435, 8.549, 8.419], [1.607, 0.457, 13.973], [2.375, 9.926, 16.119], [1.912, 10.171, 6.65], [0.801, 6.593, 8.289], [9.848, 1.529, 6.053], [2.56, 8.599, 11.852], [8.445, 6.845, 11.07], [3.828, 8.836, 5.485], [8.001, 5.336, 10.808], [4.62, 3.964, 6.158], [8.724, 3.829, 13.101], [5.083, 6.27, 9.468], [0.098, 7.749, 9.189], [3.237, 8.404, 8.003], [3.724, 7.483, 13.896], [6.056, 3.476, 12.736], [4.841, 10.45, 17.04], [5.9, 2.837, 11.233], [7.57, 10.186, 7.302], [2.874, 2.32, 12.463], [2.565, 8.672, 6.529], [1.284, 0.366, 11.43], [9.697, 3.078, 6.46], [2.368, 0.887, 15.416], [5.059, 7.788, 11.643], [5.679, 7.586, 10.143], [2.15, 1.126, 5.929], [9.974, 0.565, 7.366], [9.91, 5.659, 6.336], [6.497, 2.114, 6.689], [4.743, 4.697, 9.156], [7.138, 0.727, 6.119], [1.608, 1.417, 12.637], [8.919, 4.444, 6.808], [8.658, 4.427, 8.426], [4.135, 9.626, 8.632], [8.417, 3.992, 9.974], [5.439, 8.96, 9.32], [5.292, 0.732, 15.621], [6.092, 4.233, 8.304], [8.542, 1.25, 12.494], [2.488, 2.455, 6.825], [8.942, 10.105, 8.184], [6.124, 3.7, 6.761], [1.508, 7.546, 6.046], [8.492, 1.073, 5.274], [7.288, 7.758, 10.338], [8.639, 0.197, 9.624], [9.911, 7.061, 10.476], [3.309, 4.565, 8.29], [6.03, 0.002, 5.173], [0.724, 1.404, 5.196], [9.638, 3.21, 10.705], [3.906, 3.224, 21.368], [5.656, 4.341, 21.649], [0.409, 5.751, 21.167], [5.65, 5.712, 23.118], [5.385, 4.785, 15.095], [5.796, 8.454, 17.616], [7.421, 5.908, 19.057], [7.409, 1.758, 22.759], [7.407, 11.001, 21.177], [8.987, 1.248, 17.478], [2.155, 10.962, 23.131], [7.536, 0.608, 19.015], [7.404, 8.475, 21.36], [5.671, 9.77, 19.474], [2.352, 10.125, 19.354], [5.575, 7.161, 19.205], [0.412, 5.999, 18.999], [1.996, 8.718, 17.875], [9.247, 3.269, 17.89], [4.231, 0.662, 19.046], [3.894, 5.752, 21.168], [2.069, 3.515, 17.627], [9.16, 4.34, 21.652], [9.153, 5.714, 23.119], [0.742, 2.45, 18.553], [3.726, 4.977, 17.385], [9.162, 10.962, 23.129], [5.657, 10.962, 23.132], [5.654, 9.592, 21.659], [3.84, 6.151, 19.157], [3.903, 11.0, 21.175], [10.875, 9.917, 17.628], [0.409, 3.225, 21.37], [3.9, 7.003, 22.753], [2.157, 4.342, 21.656], [10.541, 0.709, 19.1], [0.408, 11.002, 21.171], [0.402, 8.476, 21.363], [5.66, 2.905, 23.179], [2.149, 8.155, 23.182], [9.29, 4.6, 19.509], [5.534, 4.695, 19.508], [8.93, 1.996, 19.636], [3.908, 1.755, 22.759], [3.676, 7.594, 17.431], [5.502, 7.54, 15.843], [8.748, 3.277, 15.701], [2.159, 2.904, 23.186], [5.654, 8.152, 23.181], [0.314, 4.625, 17.283], [0.718, 7.308, 17.218], [7.401, 7.005, 22.748], [2.164, 4.628, 19.425], [7.399, 5.751, 21.163], [4.03, 6.204, 15.751], [9.154, 9.593, 21.655], [0.408, 1.753, 22.759], [9.044, 8.455, 14.906], [2.074, 7.261, 19.421], [7.307, 4.067, 14.564], [7.41, 3.226, 21.365], [9.15, 8.155, 23.18], [2.63, 5.09, 14.803], [3.526, 2.228, 18.024], [2.152, 9.593, 21.656], [3.902, 8.475, 21.369], [6.116, 10.338, 14.554], [5.908, 1.813, 19.027], [2.153, 5.713, 23.13], [9.158, 2.905, 23.186], [9.245, 7.04, 19.186], [0.402, 7.006, 22.753], [6.266, 8.142, 13.899], [1.641, 2.249, 15.927], [7.34, 7.143, 17.494], [1.338, 8.451, 14.426], [0.301, 4.304, 14.742], [3.207, 5.878, 11.82], [9.16, 8.434, 17.438], [3.827, 4.145, 13.154], [9.055, 9.778, 19.542], [7.3, -0.033, 11.233], [0.344, 2.424, 12.869], [6.247, 2.06, 15.837], [8.38, 0.704, 15.283], [7.522, 4.384, 17.711], [7.954, 5.973, 14.59], [10.527, 6.525, 13.827], [7.327, 9.826, 17.336], [5.493, 3.451, 17.57]]}, "notes_on_the_results": {"known_limit": "Where our DFT code holds a lanthanide's 4f shell in the core, it uses pslibrary's PAW files with an added f projector. That projector was set by agreement with VASP, so a repeat in VASP isn't wholly independent. "}, "run_times": ["melt and quench of 2 cells with the learned potential PET-MAD, 64 runs (162 atoms): 2,085 to 5,682 s each on 4 vCPUs (AMD EPYC, Intel Xeon).", "r²SCAN relaxation in our DFT code, 128 runs (162 atoms): 158 to 825 s each on 16 vCPUs (AMD EPYC, Intel Xeon).", "HSE06 single point in our DFT code, 4 runs (162 atoms): 717 to 1,024 s each on 16 vCPUs (Intel Xeon)."]}